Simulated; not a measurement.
{"formula": "CaY2HfO6", "space_group": "R3", "property": "electronic permittivity and Born charges", "method": {"name": "HSE06 perturbation theory, with the ions held, on the structure from r²SCAN", "program": "dft", "known_error": "In our tests of HSE06 on 19 crystals without moments, the electronic permittivity was typically 2% from the measured one, and at worst 35% too low."}, "notes": ["The indices and the reflectance, at normal incidence, hold well below the gap and above the vibrations, and the polarisability is by Clausius and Mossotti's relation. A single permittivity is a mean over directions, and the single index and the reflectance follow from the mean electronic permittivity. The principal indices are listed lowest first, and the birefringence is their spread.", "Tensors have x along a and y in the plane of a and b, and a Born tensor is that of the atom at its site's listed position, with a row for each direction of the field. An element's sites are numbered in the structure's order.", "The structure's stability wasn't tested in HSE06.", "The values leave out spin–orbit coupling.", "The remaining notes are on the crystal's structure and ground state.", "The gap in r²SCAN is typically 20 to 30% too narrow, by our tests."], "values": {"electronic_permittivity": 3.61, "refractive_index": 1.9, "principal_refractive_indices": [1.869, 1.916, 1.916], "birefringence": 0.047, "reflectance_below_the_gap": 0.096, "electronic_polarisability_Å3_per_formula_unit": 15.5, "electronic_permittivity_tensor": [[3.67, 0, 0], [0, 3.67, 0], [0, 0, 3.49]], "born_charges_e": [{"site": "Ca", "mean": 2.47, "tensor": [[2.52, 0.1, 0], [-0.1, 2.52, 0], [0, 0, 2.37]]}, {"site": "Y1", "mean": 3.68, "tensor": [[4.01, -0.16, 0], [0.16, 4.01, 0], [0, 0, 3.02]]}, {"site": "Y2", "mean": 3.82, "tensor": [[3.72, -0.05, 0], [0.05, 3.72, 0], [0, 0, 4.04]]}, {"site": "Hf", "mean": 4.68, "tensor": [[4.82, 0.15, 0], [-0.15, 4.82, 0], [0, 0, 4.38]]}, {"site": "O1", "mean": -2.44, "tensor": [[-2.9, -0.07, 0.63], [-0.07, -2.25, -0.37], [0.77, -0.42, -2.19]]}, {"site": "O2", "mean": -2.44, "tensor": [[-2.84, 0.29, 0.12], [0.31, -2.06, 0.35], [0.09, 0.37, -2.42]]}]}, "structure": {"cell": {"a": 5.692, "c": 14.922}, "sites": [["Ca", "3a", 0, 0, 0], ["Y", "3a", 0, 0, 0.2186], ["Y", "3a", 0, 0, 0.7212], ["Hf", "3a", 0, 0, 0.5093], ["O", "9b", 0.0073, 0.3699, 0.7803], ["O", "9b", 0.0584, 0.6732, 0.2733]], "relaxed_in": "r²SCAN", "starting_structure": "a calculated one from the Alexandria database"}, "ground_state": {"method": "r²SCAN", "program": "dft", "energy_above_hull_meV_per_atom": 49, "magnetic_order": "none"}, "run_times": {"this_property": ["HSE06 single point (10 atoms, 16 k-points): 11 s on 16 vCPUs (Intel Xeon).", "HSE06 DFPT permittivity and Born charges with their ground state (10 atoms, 16 k-points, further k-points of its own for the field's response): 17 s on 16 vCPUs (AMD EPYC).", "Together these used 7.5 vCPU-minutes."]}}